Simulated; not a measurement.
{"formula": "MgHgCd2S4", "space_group": "I-42m", "property": "lattice thermal conductivity", "of": {"temperature_K": 600}, "method": {"name": "the phonons' Boltzmann equation with three-phonon, four-phonon and isotope scattering, and wave-like tunnelling between branches, on forces from r²SCAN+rVV10", "program": "The DFT code, phono3py 4.13 and FourPhonon 1.3, with our own scripts for the force constants", "known_error": "In our tests near 300 K, some in PBEsol, crystals that were too anharmonic for this method or had imaginary modes came out at 0.3 to 4 times the measured value."}, "notes": ["Mg and Hg are ordered here on sites with like surroundings, over which a real sample may mix them at random. The conductivity is the ordered model's. Scattering by disorder is left out, so the disordered alloy's may be several times lower, above all where it mixes unlike masses.", "Wavevectors q are in the reciprocal axes of the conventional cell.", "The values leave out spin–orbit coupling.", "The remaining notes are on the crystal's structure and ground state.", "The gap in r²SCAN+rVV10 is typically 20 to 30% too narrow, by our tests."], "caution": "Some of these results are doubtful; see the notes after them.", "values": {"conductivity_W_per_m_K": null}, "structure": {"cell": {"a": 5.8, "c": 11.644}, "sites": [["Mg", "2a", 0, 0, 0], ["Hg", "2b", 0, 0, 0.5], ["Cd", "4d", 0, 0.5, 0.25], ["S", "8i", 0.2409, 0.2409, 0.1227]], "relaxed_in": "r²SCAN+rVV10", "starting_structure": "a calculated one from the Alexandria database"}, "ground_state": {"method": "r²SCAN+rVV10", "program": "dft", "energy_above_hull_meV_per_atom": 29, "magnetic_order": "none"}, "notes_on_the_results": {"notes": ["The conductivity isn't settled, since in displacements as large as thermal motion's at 600 K the cubic forces are 34.0% of the harmonic ones, and we trust force constants of the lattice at rest only up to 30%. Its phonons' widths are on average 5.3% of their frequencies. The fitted force constants give no imaginary phonon.", "The solution itself came to 0.87 W/(m K), as a mean over directions. That and the figures below may be far off, and count as no values. In our tests, crystals that were too anharmonic mostly came out at 0.4 to 0.9 times their measured conductivities, but CuI at 4 times. The force constants were fitted to the forces in 140 randomly displaced supercells, with Born charges found by perturbation theory with r²SCAN.", "By direction, the solution came to 0.92 W/(m K) in the plane of a and b, and 0.76 along c.", "The heat capacity is 1.65 MJ/(m³ K). In displacements as large as classical thermal motion's, the cubic forces are 34% of the harmonic ones. The strongest bonds set that figure, which says little of a loosely held atom. Over all the modes, most of which carry little heat, the phonons' widths are on average 5.3% of their frequencies, and would be 2.6% without four-phonon scattering. Four-phonon collisions make 46% of the scattering of those that carry the heat.", "Half of the heat is carried by phonons below 25 cm⁻¹, and nine tenths below 89, in a spectrum that reaches 375 and whose widest gap runs from 116 to 158. Half is carried by free paths of over 13 nm, in modes that hold 0.61% of the heat capacity. Half is carried by phonons that are faster than 1.5 km/s, and half by those that live longer than 7.8 ps. These medians follow whichever modes still carry the heat, so more scattering can raise them.", "By frequency, in steps of 20 cm⁻¹ from zero, the shares of the heat are 38, 23, 19, 8, 5 and 2%, with 5% above 120. By branch, counted from the lowest at each wavevector, the first 6 carry 25, 24, 12, 9, 9 and 3%, and the other 18 together 18%.", "These are the 8 modes with the largest shares of the heat on this mesh of 1,210 wavevectors, each with its number of equivalent wavevectors, its frequency, speed and lifetime, and their joint share: branch 2 at q = (1/11, 0, 0), ×4, 11 cm⁻¹, 1.9 km/s, 94 ps, 5.9%; branch 3 at q = (1/11, 0, 0), ×4, 20 cm⁻¹, 3.7 km/s, 19 ps, 4.5%; branch 2 at q = (1/11, 0, 1/5), ×8, 19 cm⁻¹, 2.1 km/s, 29 ps, 4.1%; branch 1 at q = (1/11, 0, 0), ×4, 9 cm⁻¹, 1.7 km/s, 76 ps, 4.0%; branch 3 at q = (0, 0, 1/5), ×2, 22 cm⁻¹, 3.5 km/s, 30 ps, 3.7%; branch 1 at q = (1/11, 0, 1/5), ×8, 11 cm⁻¹, 1.3 km/s, 61 ps, 3.3%; branch 2 at q = (2/11, 1/11, 1/5), ×16, 21 cm⁻¹, 2.0 km/s, 11 ps, 2.1%; branch 1 at q = (2/11, 1/11, 1/5), ×16, 20 cm⁻¹, 1.7 km/s, 16 ps, 2.1%. The modes nearest Γ also stand for the longer waves that the mesh misses, so their shares, and those of the lowest frequencies, depend on the mesh. The four-phonon rates are sampled at random, so the lifetime and share of a mode that is scattered mostly that way can be far off.", "It would be 99% higher without four-phonon scattering, the same with one isotope of each element, and the same by relaxation times, which treat every collision as resisting the flow. The rise without four-phonon scattering is more than those collisions' share suggests, partly since it rests on modes with little other scattering, which are sampled coarsely. Tunnelling between modes gives 18% of it, or 0.16 W/(m K), which is left out of the shares of the heat above. Our own correction for the longest sound waves, which phono3py's mesh samples poorly, gives 12% of the conductivity. In grains of 100 nm, whose walls scatter every phonon, it is 0.69 W/(m K), or 79% as much. Of the heat in those grains, tunnelling aside, half is carried below 41 cm⁻¹ and nine tenths below 98, and the lowest three branches carry 50%. With the bulk crystal's tunnelling, the conductivity within such a grain is 0.75 W/(m K) along a, 0.75 along b and 0.57 along c. Tunnelling isn't calculated again for the mean values without four-phonon scattering, with one isotope of each element and in grains, but is held at 0.16 W/(m K).", "By the fitted force constants, the lowest optical mode at Γ is 40 cm⁻¹, moving the atoms mostly perpendicular to c, with 50% of its kinetic energy on Hg and 40% on Cd; and the lowest mode of the waves that double the cell, at q = (1/2, 1/2, 0), is 27 cm⁻¹, with 69% of its kinetic energy on Hg, 21% on Cd and 11% on S. Under 40 cm⁻¹ the fit can be off by tens of cm⁻¹, and can hide a weak instability.", "At 600 K its phonons are strongly damped. Heat then also shifts their frequencies, which is left out, and can change the value by a third or more.", "A separate calculation of its harmonic spectrum, by frozen waves, found no imaginary mode at its own wavevectors."]}, "run_times": {"this_property": ["Drawing of randomly displaced supercells: 1 s on 4 vCPUs (Intel Xeon).", "r²SCAN+rVV10 single point, 78 runs: from 9 s (24 atoms, 9 k-points) to 88 s (40 atoms, 2×2×2 k-mesh) on 4 vCPUs, summing to 39 min.", "r²SCAN+rVV10 single point, 63 runs: from 7 s (32 atoms, 12 k-points) to 44 s (40 atoms, 9 k-points) on 16 vCPUs, summing to 15 min.", "r²SCAN+rVV10 single point, 3 runs: from 3 s (40 atoms, 12 k-points) to 4 s (24 atoms, 18 k-points) on one H100 GPU, summing to 10 s.", "r²SCAN DFPT permittivity and Born charges with their ground state (8 atoms, 75 k-points, further k-points of its own for the field's response): 18 s on 16 vCPUs (Intel Xeon).", "phono3py and FourPhonon, phonon Boltzmann transport with three-phonon scattering and randomly sampled four-phonon processes, after a fit of force constants to given forces (8 atoms, 1,210 three-phonon q-points): 3.2 min on 16 vCPUs (AMD EPYC).", "Together these used 7.5 vCPU-hours and 10 s of an H100."]}}